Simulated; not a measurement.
{"material": "amorphous Si₅₄Ba₂₃Zr₂₃ oxynitride with 40% N", "family": "silicate glasses and oxynitrides", "design": {"base": "Si", "second": "Zr", "second_percent": 23, "third": "Ba", "third_percent": 23, "fourth": null, "fourth_percent": 0, "nitrogen": 40}, "nominal_atomic_percent": {"Ba": 9.29, "N": 23.84, "O": 35.76, "Si": 21.82, "Zr": 9.29}, "method": "One cell of this glass, which learned potentials quenched from the melt and DFT then relaxed. One cell's values scatter about the glass's. Springs kept the hot anions from pairing. So fast a quench leaves more disorder than a real glass has, and the composition may really crystallise or unmix. VASP then calculated the cells in r²SCAN+rVV10 at one k-point, without spin. A cell counts as relaxed if no force is over 0.15 eV/Å. A learned potential proposes how the ions follow a strain or a field, and directions in which it slides are pinned. That can leave one cell's modulus a fifth too high. The moduli are Voigt's averages, an upper bound. Neighbours are counted within 1.32 times the cation's usual distance to its three nearest anions, and their means are over the cations. The mean bond length averages each kind of bond's median. The formation energy is from the elements' crystals and molecules, whose runs had their own cutoff and k-meshes, with no correction. The electrons' responses are plain r²SCAN's. The spectrum is of independent electrons on a finer mesh, with the empty bands raised by HSE06's shift. Tauc's line is fitted where α is 30,000 to 200,000 per cm, and no gap is given where it ends well below the cells' lowest transitions. The index is at 633 nm, from ε∞ in a finite field, with that spectrum's dispersion.", "check_against_measurements": {"summary": "Against measurements on dense films and bulk glasses of oxides and oxynitrides, this method's mean error, and its root-mean-square error in a change, were: density 1% low and 5% (45 cases); Young's modulus 18% low and 21% (29 cases); index 1% high and 3% (34 cases); dielectric constant κ 3% low and 37% (76 cases); Tauc gap 13% low and 23% (31 cases, and 1 with no value). Over amorphous materials of all sorts, they were 1% high and 2% for 50 bond lengths, and 1% high and 13% for 53 coordination numbers. No formation energy or thermal conductivity was compared.", "properties": {"density": {"bar": "met", "least_change_taken_as_resolved": "12%"}, "Young's modulus": {"bar": "missed, with an error in a change of 21% (23% among films), against a bar of 11% and 64% for predicting no change", "least_change_taken_as_resolved": "26%"}, "refractive index": {"bar": "missed, with an error in a change of 4.1% among films, against a bar of 3.5% and 19% for predicting no change", "least_change_taken_as_resolved": "7%"}, "dielectric constant κ": {"bar": "missed, with an error in a change of 37% (45% among films), against a bar of 15% and 90% for predicting no change", "least_change_taken_as_resolved": "45%"}, "Tauc gap": {"bar": "missed, with an error in a change of 23%, against a bar of 9% and 39% for predicting no change", "least_change_taken_as_resolved": "26%"}, "mean bond length": {"bar": "missed, with an error in a change of 2.7% among films, against a bar of 2% and 22% for predicting no change", "least_change_taken_as_resolved": "4%"}, "mean coordination number": {"bar": "missed, with an error in a change of 13% (15% among films), against a bar of 10% and 69% for predicting no change", "least_change_taken_as_resolved": "17%"}}}, "atoms_in_the_cell": {"Ba": 9, "N": 24, "O": 37, "Si": 22, "Zr": 10}, "density_g_per_cm3": 4.161, "youngs_modulus_gpa": 99.269, "mean_coordination": 5.122, "mean_bond_length_angstrom": 2.163, "formation_energy_ev_per_atom": -2.417, "static_dielectric_constant": 11.356, "refractive_index": 1.95, "tauc_gap_ev": 4.02, "bulk_modulus_gpa": 71.782, "shear_modulus_gpa": 39.097, "electronic_dielectric_constant": 3.668, "hse06_gap_between_levels_at_gamma_ev": 3.262, "failures": [], "structure_from_the_learned_potential": {"cubic_cell_side_angstrom": 11.418, "positions_angstrom": {"Ba": [[5.366, 0.012, 5.628], [10.268, 1.112, 5.609], [2.846, 6.224, 8.275], [6.167, 5.424, 2.89], [4.142, 3.843, 5.845], [11.095, 9.188, 7.5], [7.224, 6.5, 6.914], [1.725, 9.96, 3.847], [2.014, 6.174, 3.434]], "N": [[9.251, 8.058, 5.891], [8.243, 5.058, 9.312], [6.558, 8.88, 5.847], [3.916, 4.243, 1.248], [4.942, 4.072, 9.902], [10.658, 2.854, 9.872], [0.383, 5.322, 1.351], [8.346, 10.838, 6.554], [3.356, 11.111, 7.294], [8.494, 9.937, 4.008], [4.355, 1.367, 9.881], [1.777, 7.94, 0.109], [6.626, 8.109, 3.003], [4.4, 9.296, 4.112], [2.621, 1.525, 5.332], [9.155, 4.183, 2.592], [4.554, 1.557, 1.61], [10.431, 5.448, 4.917], [1.601, 1.401, 0.684], [8.21, 2.522, 10.262], [7.215, 8.226, 10.444], [9.177, 0.975, 2.598], [2.403, 3.08, 2.937], [0.599, 0.895, 3.412]], "O": [[9.552, 4.814, 0.065], [3.684, 6.175, 10.933], [7.117, 2.467, 1.999], [9.802, 0.231, 11.034], [0.399, 10.181, 1.127], [6.62, 11.318, 2.455], [8.617, 2.904, 4.499], [9.447, 0.89, 8.46], [2.164, 10.399, 10.403], [5.061, 6.69, 4.992], [0.629, 5.552, 9.634], [11.015, 2.877, 1.307], [4.819, 8.11, 8.784], [11.281, 3.999, 7.151], [6.205, 5.583, 0.258], [4.634, 8.523, 11.355], [9.587, 7.431, 11.407], [3.042, 3.317, 8.102], [11.165, 9.063, 10.303], [6.491, 0.562, 11.403], [7.785, 5.378, 4.771], [6.374, 3.502, 7.215], [8.544, 9.68, 1.612], [3.791, 7.443, 1.961], [0.875, 10.914, 6.124], [5.055, 3.271, 3.658], [0.271, 7.844, 4.54], [9.382, 7.418, 3.203], [6.838, 0.626, 8.67], [1.738, 5.3, 5.842], [5.324, 10.305, 9.798], [2.344, 3.289, 10.38], [8.617, 9.995, 9.125], [0.444, 3.207, 4.739], [3.394, 10.365, 1.577], [2.008, 8.487, 8.105], [1.139, 1.427, 7.77]], "Si": [[4.053, 2.988, 2.437], [8.244, 8.556, 2.989], [6.169, 1.218, 1.481], [9.57, 1.487, 9.997], [10.399, 4.365, 1.459], [2.046, 0.556, 6.621], [1.594, 2.094, 4.102], [8.241, 11.234, 8.134], [9.273, 3.868, 10.126], [3.725, 2.924, 9.535], [8.535, 2.532, 2.846], [4.706, 4.925, 11.356], [5.657, 8.674, 10.05], [5.771, 0.465, 9.92], [3.39, 7.518, 0.392], [8.162, 9.404, 5.661], [1.067, 9.482, 11.233], [10.2, 7.258, 4.717], [9.057, 4.565, 4.309], [0.318, 4.548, 5.691], [5.614, 8.189, 4.649], [8.258, 11.008, 2.721]], "Zr": [[4.924, 9.254, 2.242], [1.686, 3.437, 0.948], [3.3, 9.778, 8.675], [6.757, 3.486, 9.034], [7.895, 6.371, 10.887], [0.139, 6.607, 11.138], [11.274, 0.752, 1.609], [0.891, 3.167, 8.638], [3.224, 0.463, 0.302], [9.187, 9.47, 10.93]]}}, "structure_relaxed_by_dft": {"cubic_cell_side_angstrom": 11.382, "positions_angstrom": {"Ba": [[5.347, 0.098, 5.588], [10.251, 1.21, 5.707], [2.954, 6.198, 8.2], [6.105, 5.418, 2.896], [4.115, 3.836, 5.796], [11.07, 9.141, 7.479], [7.169, 6.483, 6.93], [1.691, 9.947, 3.865], [2.017, 6.199, 3.481]], "N": [[9.189, 8.041, 5.896], [8.198, 4.971, 9.262], [6.507, 8.888, 5.846], [3.925, 4.209, 1.242], [4.976, 4.053, 9.854], [10.653, 2.833, 9.855], [0.406, 5.315, 1.334], [8.305, 10.846, 6.523], [3.357, 11.102, 7.271], [8.466, 9.902, 4.005], [4.352, 1.359, 9.831], [1.79, 7.902, 0.081], [6.573, 8.08, 3.043], [4.356, 9.286, 4.099], [2.593, 1.545, 5.328], [9.111, 4.2, 2.573], [4.532, 1.523, 1.599], [10.368, 5.45, 4.902], [1.588, 1.418, 0.693], [8.212, 2.473, 10.284], [7.227, 8.18, 10.429], [9.136, 0.975, 2.575], [2.412, 3.087, 2.938], [0.575, 0.9, 3.419]], "O": [[9.545, 4.799, 0.046], [3.691, 6.139, 10.883], [7.091, 2.463, 1.952], [9.807, 0.193, 11.007], [0.42, 10.148, 1.112], [6.583, 11.27, 2.462], [8.572, 2.9, 4.471], [9.446, 0.885, 8.438], [2.149, 10.366, 10.323], [4.988, 6.681, 5.018], [0.669, 5.491, 9.551], [10.962, 2.865, 1.304], [4.867, 8.039, 8.721], [11.115, 3.927, 7.102], [6.198, 5.572, 0.285], [4.624, 8.51, 11.285], [9.572, 7.39, 11.361], [3.043, 3.341, 8.069], [11.138, 8.998, 10.256], [6.468, 0.516, 11.37], [7.718, 5.363, 4.782], [6.297, 3.396, 7.156], [8.502, 9.634, 1.608], [3.796, 7.406, 1.947], [0.849, 10.904, 6.144], [5.07, 3.201, 3.656], [0.257, 7.832, 4.567], [9.34, 7.392, 3.203], [6.836, 0.689, 8.643], [1.677, 5.287, 5.901], [5.361, 10.256, 9.707], [2.375, 3.278, 10.366], [8.563, 9.973, 9.099], [0.434, 3.238, 4.69], [3.372, 10.322, 1.521], [2.035, 8.447, 8.059], [1.143, 1.475, 7.767]], "Si": [[4.057, 2.952, 2.43], [8.189, 8.524, 2.995], [6.148, 1.197, 1.473], [9.576, 1.464, 9.988], [10.378, 4.368, 1.458], [2.03, 0.581, 6.627], [1.574, 2.107, 4.085], [8.221, 11.216, 8.108], [9.248, 3.827, 10.095], [3.733, 2.924, 9.489], [8.506, 2.534, 2.812], [4.72, 4.892, 11.312], [5.677, 8.627, 9.998], [5.763, 0.455, 9.879], [3.399, 7.487, 0.376], [8.115, 9.395, 5.66], [1.076, 9.439, 11.179], [10.14, 7.243, 4.723], [8.995, 4.568, 4.292], [0.258, 4.539, 5.687], [5.564, 8.179, 4.656], [8.232, 10.969, 2.724]], "Zr": [[4.905, 9.251, 2.238], [1.697, 3.457, 0.952], [3.329, 9.735, 8.629], [6.754, 3.36, 8.975], [7.889, 6.308, 10.848], [0.151, 6.581, 11.059], [11.234, 0.749, 1.609], [0.874, 3.239, 8.612], [3.198, 0.476, 0.264], [9.151, 9.424, 10.905]]}}, "run_times": ["melt and quench on the learned potential PET-MAD-S 1.6 (with VASP's single points, to correct its pressure), 6 runs (99 to 102 atoms): 7,110 to 8,377 s each on 4 vCPUs (AMD EPYC).", "r²SCAN+rVV10 relaxation in VASP, 6 runs (99 to 102 atoms): 477 to 1,434 s each on 16 vCPUs (AMD EPYC, Intel Xeon).", "r²SCAN response to a field in VASP, 4 runs (99 to 102 atoms): 833 to 2,548 s each on 16 vCPUs (AMD EPYC, Intel Xeon).", "r²SCAN+rVV10 force constants in VASP, 4 runs (99 to 102 atoms): 375 to 660 s each on 16 vCPUs (AMD EPYC, Intel Xeon).", "r²SCAN+rVV10 elastic constants in VASP, 6 runs (99 to 102 atoms): 794 to 1,324 s each on 16 vCPUs (AMD EPYC, Intel Xeon).", "HSE06 levels in VASP, 4 runs (99 to 102 atoms): 221 to 475 s each on 16 vCPUs (AMD EPYC, Intel Xeon).", "r²SCAN optical spectrum in VASP, 4 runs (99 to 102 atoms): 635 to 1,166 s each on 16 vCPUs (AMD EPYC)."]}